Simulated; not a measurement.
{"material": "amorphous Si₈₃Zr₁₇ oxide", "nominal_atomic_percent": {"O": 66.67, "Si": 27.67, "Zr": 5.67}, "how_its_cells_were_made": "The learned potential PET-MAD-S 1.6 cooled 6 melts of about 101 atoms (starting temperature 4100 to 4500 K) at 89 to 99 K/ps, with its pressure corrected to DFT's, to 45% of their starting temperature, and then to 300 K in a few ps. VASP, in r²SCAN+rVV10 without spin, then relaxed each glass's atoms and volume at 0 K. Springs kept the hot anions from pairing. So fast a quench leaves more disorder than a real glass has, and the composition may really crystallise or unmix.", "cell": "Number 5 of 6. One cell's values scatter about the glass's.", "atoms_in_the_cell": {"O": 68, "Si": 28, "Zr": 6}, "structure": {"method": "A learned potential's quench, last relaxed in r²SCAN+rVV10 by our DFT code.", "cubic_cell_side_angstrom": 11.242, "positions_angstrom": {"O": [[2.47, 6.16, 3.93], [8.16, 2.91, 10.74], [11.04, 2.85, 7.93], [11.14, 6.71, 10.1], [6.7, 7.72, 3.01], [7.62, 10.84, 7.57], [0.18, 7.75, 3.66], [6.52, 1.98, 8.95], [10.08, 1.44, 3.84], [2.72, 10.3, 9.48], [0.39, 5.27, 6.97], [10.04, 0.71, 6.73], [8.8, 5.52, 10.49], [5.91, 8.47, 8.12], [7.56, 2.6, 3.76], [3.43, 10.92, 0.7], [2.4, 9.63, 4.43], [10.38, 10.06, 2.74], [4.23, 10.46, 6.65], [1.27, 7.61, 6.04], [6.91, 7.06, 5.51], [4.06, 7.67, 5.41], [4.02, 2.35, 9.83], [0.52, 0.4, 8.74], [4.21, 0.58, 4.45], [8.11, 0.3, 4.99], [0.44, 2.96, 2.05], [9.22, 3.91, 2.33], [5.37, 10.24, 2.44], [0.51, 9.01, 9.22], [4.47, 1.65, 7.22], [6.61, 9.48, 4.98], [9.43, 4.14, 6.22], [5.19, 9.37, 10.82], [2.55, 2.16, 0.79], [11.2, 9.81, 5.17], [4.98, 0.03, 9.4], [4.96, 5.37, 4.64], [1.67, 9.9, 7.09], [7.84, 2.14, 6.74], [6.77, 4.52, 6.3], [6.67, 4.18, 1.69], [0.09, 5.19, 3.33], [9.44, 7.47, 0.76], [9.26, 1.28, 9.11], [10.84, 5.09, 0.78], [5.4, 6.43, 0.87], [0.3, 0.59, 0.95], [7.45, 0.24, 10.6], [0.47, 3.05, 5.42], [7.44, 9.31, 1.0], [3.51, 8.5, 1.94], [4.27, 4.05, 0.62], [7.54, 5.2, 3.89], [1.76, 0.92, 3.06], [2.92, 5.56, 6.4], [1.46, 6.79, 1.69], [9.96, 9.96, 0.2], [8.12, 4.16, 8.45], [8.26, 8.7, 9.88], [2.19, 0.97, 5.98], [6.32, 4.73, 10.37], [1.16, 9.41, 1.33], [1.92, 6.85, 8.46], [8.98, 8.44, 4.33], [5.27, 1.62, 0.86], [8.07, 0.58, 2.32], [2.3, 7.84, 10.79]], "Si": [[1.06, 6.47, 3.22], [1.61, 6.32, 6.98], [2.14, 8.13, 1.13], [1.29, 1.67, 1.65], [4.03, 2.49, 0.23], [10.76, 4.26, 2.14], [4.96, 1.56, 8.77], [8.77, 8.85, 0.16], [8.03, 3.73, 6.91], [7.85, 1.6, 9.83], [7.84, 4.34, 10.02], [3.78, 0.65, 6.04], [7.37, 8.21, 4.37], [3.61, 6.18, 5.06], [8.34, 0.62, 6.54], [7.72, 3.96, 2.89], [1.43, 9.19, 5.67], [8.49, 1.25, 3.72], [1.36, 10.25, 8.62], [3.96, 10.45, 10.51], [1.16, 7.59, 9.66], [10.57, 1.32, 8.19], [10.44, 8.99, 3.95], [5.66, 4.87, 0.61], [6.51, 5.53, 5.08], [10.97, 3.85, 6.62], [11.07, 10.33, 1.29], [10.06, 6.21, 11.17]], "Zr": [[5.3, 8.89, 6.3], [0.55, 1.2, 4.85], [3.43, 10.65, 2.97], [6.8, 9.8, 9.17], [5.58, 8.27, 1.49], [6.55, 0.11, 1.25]]}}, "density": {"method": "The volume that VASP's r²SCAN+rVV10 gave after the learned potential's quench.", "known_error": "It was 4% from the measured density (root mean square) in 45 oxide glasses and dense films.", "g_per_cm3": 2.83}, "thermal_conductivity": {"method": "Calculated by the harmonic theory of Allen and Feldman, in r²SCAN+rVV10 without spin, by our plane-wave PAW DFT code. That relaxed the cell's atoms again at its volume, to 0.003 eV/Å, and found its force constants by perturbation theory, at 500 eV and Γ. They were interpolated to 4×4×4 wavevectors, with the long-ranged forces of the Born charges. A mode's diffusivity sums its couplings to the others by the heat flux, and we gave that sum's delta function a Gaussian's standard deviation of 1.4 meV, which is four spacings of the lower half of the modes. The modes have Bose–Einstein statistics, and the structure is frozen at every temperature. Anharmonicity, the long free paths of sound waves, any electrons' heat and a film's interfaces are left out.", "known_error": "It usually reads low, and it failed its check on films. For about 55 bulk oxide glasses at room temperature, it gave a median 0.8 of the measured value, and 0.65 to 1.1 for eight in ten. About a quarter of those were measured as diffusivities, which we multiplied by our own heat capacities. For 19 oxide and nitride films the median was 0.8 too, but that range was 0.5 to 1.6, and it predicted the changes between one laboratory's films no better than assuming none. In–Zn and In–Ga–Zn oxides read 0.45 to 0.75, and no oxide of Hf or Zr could be checked. Other temperatures are nearly unchecked, and the cold values can be much lower still, as Si₃N₄'s was at 100 K.", "at_300_k_w_per_m_k": 0.879, "along_x_y_and_z_at_300_k_w_per_m_k": [0.951, 0.853, 0.832], "by_temperature_w_per_m_k": {"100 K": 0.44, "150 K": 0.611, "200 K": 0.729, "250 K": 0.814, "300 K": 0.879, "400 K": 0.968, "500 K": 1.02, "600 K": 1.06}}, "dielectric_response": {"method": "Perturbation theory in r²SCAN+rVV10 by our DFT code, on a shifted 2×2×2 mesh, with the ions' part from the harmonic modes at Γ. One soft mode can dominate that part in a cell.", "known_error": "These weren't themselves checked against measurements. In 356 oxide cells both constants were a median 2% above those of a method in VASP, whose static constant erred by about 25% against measured oxides. That one was 1.6 to 1.8 times too high for five of nine films with much La or Zr, and only 0.4 to 0.6 of the four highest measured constants, those of Nb₂O₅, SrTa₂O₆, LaLuO₃ and a bismuth borate.", "electronic_dielectric_constant": 2.56, "static_dielectric_constant": 5.95, "mean_born_charges_e": {"O": -1.79, "Si": 3.41, "Zr": 4.42}}, "run_times": ["r²SCAN+rVV10 relaxation, perturbation theory with a field and Allen–Feldman sums in our DFT code (102 atoms): 432 s on 16 vCPUs (AMD EPYC)."]}